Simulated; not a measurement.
{"material": "amorphous Sr₀.₈Ta₀.₂O₁.₁₁N₀.₁₂ on Si", "family": "amorphous insulators on silicon, germanium and other cubic channels", "design": {"channel": "Si", "host": "Sr", "guest": "Ta", "share": 0.2, "nitrogen": 0.1}, "what": "one periodic stack of amorphous Sr₀.₈Ta₀.₂O₁.₁₁N₀.₁₂ and Si(001), with two interfaces", "formula": "Sr40Ta10N8O69Si88", "method": "A stack is periodic, with two abrupt interfaces on Si(001), and has no native oxide, interlayer, hydrogen or fixed charge. The insulator has just enough extra anions to take the electrons of the faces' cut bonds. The insulator was melted and quenched between the faces by the learned potential PET-MAD, with every mass set to 25 u, under restraints that keep the channel whole, its back bonds free of anions, the anions apart and the film unpolarised. Then r²SCAN relaxed it for up to about eight steps at one k-point, with the channel's inner planes held, and lined up the two sides by the potentials at their atoms. The insulator's edges are medians over 6 cells of the glass alone, which PET-MAD quenched and r²SCAN relaxed. They are from PBE0 with 1/ε∞ of exact exchange, in one snapshot of PET-MAD's zero-point and 300 K vibrations. The channel's edges are HSE06's at r²SCAN's lattice, with the valence edge raised as spin–orbit coupling raises r²SCAN's. The code is our DFT code, but for the channel's lattice and spin–orbit shift and the glass's ε∞, which are VASP's.", "check_against_measurements": {"summary": "This method failed its check, against internal photoemission from one group on 12 channels and photoemission from seven groups on silicon. Between channels, a change in the insulator's conduction edge over the channel's valence edge was 0.68 eV off (root mean square), where 0.5 was allowed and predicting no change gives 0.70. A change of insulator was 0.69 eV off for electrons, against 0.64, and 0.87 for holes, against 0.92. Without silica, both were about twice as far off as predicting no change. Against internal photoemission, the conduction edges of insulators other than silica lay 0.5 eV too low on silicon, on average, and 0.5 eV too high on germanium. Barriers for holes were 0.7 eV too high on average, and Al₂O₃'s and HfO₂'s on silicon 0.9 to 2.3 eV too high. Nine of the alloy channels weren't compared, SiGe among them. The channel's gap, which the barrier for electrons subtracts, is unchecked, as are the density, the permittivity and the bonds.", "properties": {}}, "caveats": ["The potential feels no long-range field, and it sets where the ions near the interface end up, and so the interface's dipole. Melting eight pairs again in r²SCAN moved their mean barriers by up to 0.7 eV, and the standard errors leave that out.", "A stack has a gap if r²SCAN gives it over 0.3 eV at its one k-point. The others are averaged in, and the mean is unsound if they are the majority.", "By our own rule, a cell is partly crystallised if its cations' strongest Bragg peak is over half a perfect crystal's. Glassy ones have 0.15 to 0.4 of it, and some lie between.", "The hybrid's gaps of these glasses can miss those of real films by about 2 eV either way. Silica's is 9.9 eV against a measured 8.9 (Afanas'ev and Stesmans, 2000)."], "this_stack": {"electron_barrier_ev": 2.305, "hole_barrier_ev": 1.141, "r2scan_gap_at_one_k_point_ev": 0.081}, "mean_of_all_stacks": {"electron_barrier_ev": 1.188, "hole_barrier_ev": 2.258, "percent_with_a_gap": 70.0}, "partly_crystallised": false, "strongest_bragg_peak_of_the_cations": 0.178, "mean_atom_of_the_channel_faces": {"bonds_to_insulator_anions": 1.875, "bonds_to_insulator_cations": 0.0, "bonds_along_the_face": 0.125, "share_with_under_four_bonds": 0.0}, "largest_force_left_ev_angstrom": 0.068, "quench_ps": 13.8, "structure_from_learned_potential": {"lattice_angstrom": [[10.88, 0.0, 0.0], [0.0, 10.88, 0.0], [0.0, 0.0, 35.445]], "sites_fractional": [["Si", 0.0116, 0.0234, 0.3866], ["Si", 0.227, 0.2345, 0.3843], ["Si", 0.0156, 0.5182, 0.3847], ["Si", 0.2245, 0.7355, 0.3849], ["Si", 0.5324, 0.0417, 0.3837], ["Si", 0.6933, 0.2118, 0.3861], ["Si", 0.5033, 0.5111, 0.3738], ["Si", 0.7235, 0.7132, 0.3836], ["Si", 0.1217, 0.3764, 0.3461], ["Si", 0.3744, 0.1278, 0.3459], ["Si", 0.1171, 0.8785, 0.3466], ["Si", 0.3637, 0.6337, 0.3425], ["Si", 0.6223, 0.3655, 0.3427], ["Si", 0.8652, 0.1295, 0.349], ["Si", 0.6246, 0.8767, 0.3482], ["Si", 0.8729, 0.6199, 0.3445], ["Si", 0.994, 0.2499, 0.3085], ["Si", 0.2493, 0.9981, 0.3081], ["Si", 0.997, 0.7511, 0.3073], ["Si", 0.2471, 0.4976, 0.3064], ["Si", 0.4946, 0.2472, 0.3053], ["Si", 0.7518, 0.9986, 0.3086], ["Si", 0.4998, 0.7553, 0.3071], ["Si", 0.7493, 0.4951, 0.3063], ["Si", 0.125, 0.125, 0.2686], ["Si", 0.375, 0.375, 0.2686], ["Si", 0.125, 0.625, 0.2686], ["Si", 0.375, 0.875, 0.2686], ["Si", 0.625, 0.125, 0.2686], ["Si", 0.875, 0.375, 0.2686], ["Si", 0.625, 0.625, 0.2686], ["Si", 0.875, 0.875, 0.2686], ["Si", 0.0, 0.0, 0.2302], ["Si", 0.25, 0.25, 0.2302], ["Si", 0.0, 0.5, 0.2302], ["Si", 0.25, 0.75, 0.2302], ["Si", 0.5, 0.0, 0.2302], ["Si", 0.75, 0.25, 0.2302], ["Si", 0.5, 0.5, 0.2302], ["Si", 0.75, 0.75, 0.2302], ["Si", 0.125, 0.375, 0.1918], ["Si", 0.375, 0.125, 0.1918], ["Si", 0.125, 0.875, 0.1918], ["Si", 0.375, 0.625, 0.1918], ["Si", 0.625, 0.375, 0.1918], ["Si", 0.875, 0.125, 0.1918], ["Si", 0.625, 0.875, 0.1918], ["Si", 0.875, 0.625, 0.1918], ["Si", 0.0, 0.25, 0.1535], ["Si", 0.25, 0.0, 0.1535], ["Si", 0.0, 0.75, 0.1535], ["Si", 0.25, 0.5, 0.1535], ["Si", 0.5, 0.25, 0.1535], ["Si", 0.75, 0.0, 0.1535], ["Si", 0.5, 0.75, 0.1535], ["Si", 0.75, 0.5, 0.1535], ["Si", 0.125, 0.125, 0.1151], ["Si", 0.375, 0.375, 0.1151], ["Si", 0.125, 0.625, 0.1151], ["Si", 0.375, 0.875, 0.1151], ["Si", 0.625, 0.125, 0.1151], ["Si", 0.875, 0.375, 0.1151], ["Si", 0.625, 0.625, 0.1151], ["Si", 0.875, 0.875, 0.1151], ["Si", 0.0029, 0.997, 0.0737], ["Si", 0.251, 0.2493, 0.0772], ["Si", 0.9974, 0.5024, 0.0778], ["Si", 0.2476, 0.7535, 0.0753], ["Si", 0.5035, 0.9961, 0.0777], ["Si", 0.7526, 0.2483, 0.0746], ["Si", 0.5015, 0.5014, 0.0746], ["Si", 0.7526, 0.7468, 0.0741], ["Si", 0.1262, 0.3817, 0.0414], ["Si", 0.3769, 0.1196, 0.0407], ["Si", 0.1322, 0.8796, 0.0322], ["Si", 0.3738, 0.6295, 0.037], ["Si", 0.6293, 0.377, 0.0346], ["Si", 0.8801, 0.1222, 0.034], ["Si", 0.6205, 0.8714, 0.0367], ["Si", 0.882, 0.6185, 0.0341], ["Si", 0.9994, 0.2734, 0.0006], ["Si", 0.2882, 0.9864, 0.9951], ["Si", 0.0337, 0.7251, 0.9953], ["Si", 0.2325, 0.5143, 0.0007], ["Si", 0.5133, 0.2264, 0.0019], ["Si", 0.7231, 0.0186, 0.998], ["Si", 0.4701, 0.7711, 0.9952], ["Si", 0.7827, 0.4634, 0.993], ["Sr", 0.1193, 0.9218, 0.5586], ["O", 0.5617, 0.0895, 0.5472], ["O", 0.8086, 0.1005, 0.4976], ["Sr", 0.1163, 0.8137, 0.7227], ["O", 0.3784, 0.3622, 0.7909], ["O", 0.5817, 0.8528, 0.4957], ["O", 0.2969, 0.5945, 0.7874], ["O", 0.2826, 0.7873, 0.4227], ["O", 0.6174, 0.3178, 0.822], ["Sr", 0.0378, 0.3851, 0.4938], ["O", 0.8856, 0.9819, 0.8738], ["O", 0.5926, 0.4163, 0.669], ["Sr", 0.2073, 0.0191, 0.8894], ["Sr", 0.6917, 0.8914, 0.8568], ["Sr", 0.3632, 0.8845, 0.808], ["Sr", 0.5386, 0.2548, 0.7504], ["O", 0.8847, 0.3553, 0.9825], ["N", 0.5814, 0.6822, 0.5734], ["N", 0.805, 0.8323, 0.7922], ["Sr", 0.278, 0.7543, 0.6336], ["Sr", 0.2285, 0.1286, 0.7505], ["Ta", 0.7389, 0.2163, 0.8412], ["Sr", 0.4432, 0.8947, 0.5484], ["O", 0.4172, 0.5358, 0.8864], ["O", 0.0855, 0.516, 0.8676], ["O", 0.344, 0.5539, 0.7108], ["Ta", 0.9503, 0.0328, 0.4783], ["O", 0.1685, 0.1345, 0.8229], ["O", 0.7985, 0.2792, 0.6021], ["O", 0.8017, 0.1249, 0.8015], ["O", 0.4519, 0.3989, 0.5867], ["O", 0.9113, 0.5359, 0.6309], ["O", 0.2078, 0.5449, 0.6377], ["Sr", 0.7481, 0.7369, 0.9593], ["O", 0.6414, 0.1239, 0.7047], ["O", 0.1143, 0.6324, 0.3951], ["O", 0.3358, 0.3062, 0.7192], ["Ta", 0.2904, 0.454, 0.7526], ["O", 0.2545, 0.4547, 0.4882], ["Sr", 0.9735, 0.7213, 0.4536], ["O", 0.5047, 0.5135, 0.4759], ["N", 0.2759, 0.4375, 0.9613], ["O", 0.0805, 0.2449, 0.9622], ["N", 0.3884, 0.8864, 0.9761], ["N", 0.9541, 0.9709, 0.4272], ["O", 0.074, 0.8249, 0.6226], ["O", 0.6608, 0.1198, 0.8775], ["Sr", 0.6004, 0.0849, 0.4807], ["O", 0.7391, 0.5101, 0.9518], ["Sr", 0.749, 0.7526, 0.5269], ["Sr", 0.5066, 0.4849, 0.9418], ["Sr", 0.7349, 0.4859, 0.4514], ["O", 0.6063, 0.8279, 0.7326], ["Ta", 0.9744, 0.2752, 0.5993], ["O", 0.9738, 0.8838, 0.505], ["O", 0.608, 0.6102, 0.3908], ["O", 0.2687, 0.7394, 0.565], ["Sr", 0.3952, 0.2164, 0.5523], ["O", 0.271, 0.2812, 0.4252], ["O", 0.1556, 0.8662, 0.783], ["N", 0.001, 0.1158, 0.5833], ["Sr", 0.071, 0.5916, 0.5886], ["Sr", 0.1005, 0.6636, 0.8137], ["O", 0.1248, 0.4135, 0.7556], ["O", 0.6217, 0.1297, 0.9873], ["Sr", 0.3713, 0.3988, 0.6539], ["O", 0.0458, 0.3819, 0.5618], ["Ta", 0.6202, 0.7864, 0.6132], ["Sr", 0.4799, 0.5311, 0.8256], ["Sr", 0.0767, 0.3405, 0.8272], ["Sr", 0.6733, 0.4769, 0.6087], ["Sr", 0.4723, 0.9799, 0.6996], ["O", 0.8165, 0.7461, 0.8945], ["O", 0.707, 0.2657, 0.4278], ["O", 0.2685, 0.0836, 0.9593], ["O", 0.5532, 0.7546, 0.8165], ["O", 0.1389, 0.6219, 0.9831], ["O", 0.5347, 0.6943, 0.9617], ["Ta", 0.3854, 0.3986, 0.4601], ["Sr", 0.3969, 0.1912, 0.836], ["O", 0.1295, 0.1206, 0.3931], ["O", 0.8674, 0.2977, 0.8666], ["O", 0.9585, 0.6295, 0.7254], ["O", 0.4472, 0.2541, 0.9603], ["O", 0.4287, 0.4478, 0.4074], ["Ta", 0.6673, 0.7479, 0.7763], ["Sr", 0.5626, 0.5981, 0.7027], ["O", 0.4155, 0.9891, 0.8686], ["O", 0.4346, 0.2523, 0.4824], ["O", 0.0691, 0.1535, 0.4808], ["O", 0.0281, 0.2641, 0.6504], ["Sr", 0.9987, 0.9774, 0.8154], ["O", 0.2883, 0.0257, 0.5254], ["Sr", 0.7597, 0.2786, 0.6748], ["O", 0.757, 0.8699, 0.5926], ["Sr", 0.5067, 0.0357, 0.9282], ["O", 0.7651, 0.7279, 0.4265], ["O", 0.4253, 0.0713, 0.7721], ["O", 0.9558, 0.4771, 0.4238], ["Sr", 0.8945, 0.7474, 0.6579], ["O", 0.0346, 0.9877, 0.9316], ["O", 0.6766, 0.6851, 0.6517], ["Sr", 0.8786, 0.5305, 0.879], ["Sr", 0.2753, 0.0751, 0.462], ["Ta", 0.2579, 0.2663, 0.9491], ["O", 0.4795, 0.8777, 0.6284], ["Ta", 0.8624, 0.5229, 0.7558], ["Sr", 0.8819, 0.138, 0.9243], ["O", 0.7488, 0.9681, 0.9554], ["O", 0.4829, 0.0004, 0.4249], ["O", 0.9223, 0.5084, 0.8051], ["O", 0.8612, 0.38, 0.7279], ["Sr", 0.7828, 0.9998, 0.7388], ["Sr", 0.2238, 0.6086, 0.9078], ["Sr", 0.397, 0.5646, 0.548], ["Ta", 0.9667, 0.8553, 0.9039], ["Sr", 0.0523, 0.4619, 0.6812], ["O", 0.9734, 0.7545, 0.9546], ["Sr", 0.0705, 0.0325, 0.6537], ["Sr", 0.4994, 0.7654, 0.4439], ["N", 0.096, 0.8116, 0.8723], ["Sr", 0.7637, 0.0826, 0.5695], ["O", 0.9435, 0.9342, 0.6989], ["O", 0.2479, 0.9716, 0.6944], ["O", 0.2649, 0.2513, 0.8987], ["O", 0.8721, 0.5801, 0.4957], ["N", 0.6941, 0.5769, 0.7606]]}, "structure_after_r2scan": {"lattice_angstrom": [[10.88, 0.0, 0.0], [0.0, 10.88, 0.0], [0.0, 0.0, 35.445]], "sites_fractional": [["Si", 0.0143, 0.0225, 0.3886], ["Si", 0.2304, 0.2315, 0.3857], ["Si", 0.0184, 0.5172, 0.3862], ["Si", 0.2247, 0.7357, 0.3867], ["Si", 0.5348, 0.0412, 0.3847], ["Si", 0.693, 0.209, 0.3879], ["Si", 0.5053, 0.5124, 0.3769], ["Si", 0.7285, 0.7125, 0.3856], ["Si", 0.1245, 0.3754, 0.3472], ["Si", 0.3762, 0.1256, 0.3464], ["Si", 0.1182, 0.8778, 0.3467], ["Si", 0.3655, 0.6335, 0.3435], ["Si", 0.623, 0.3655, 0.344], ["Si", 0.8663, 0.1291, 0.3493], ["Si", 0.6273, 0.8757, 0.3491], ["Si", 0.8752, 0.6188, 0.3454], ["Si", 0.9957, 0.2499, 0.3094], ["Si", 0.2498, 0.9983, 0.3086], ["Si", 0.9973, 0.7504, 0.3078], ["Si", 0.2479, 0.498, 0.3072], ["Si", 0.4952, 0.2477, 0.3061], ["Si", 0.7523, 0.9985, 0.3088], ["Si", 0.5009, 0.7554, 0.3082], ["Si", 0.7494, 0.495, 0.3074], ["Si", 0.125, 0.125, 0.2686], ["Si", 0.375, 0.375, 0.2686], ["Si", 0.125, 0.625, 0.2686], ["Si", 0.375, 0.875, 0.2686], ["Si", 0.625, 0.125, 0.2686], ["Si", 0.875, 0.375, 0.2686], ["Si", 0.625, 0.625, 0.2686], ["Si", 0.875, 0.875, 0.2686], ["Si", 0.0, 0.0, 0.2302], ["Si", 0.25, 0.25, 0.2302], ["Si", 0.0, 0.5, 0.2302], ["Si", 0.25, 0.75, 0.2302], ["Si", 0.5, 0.0, 0.2302], ["Si", 0.75, 0.25, 0.2302], ["Si", 0.5, 0.5, 0.2302], ["Si", 0.75, 0.75, 0.2302], ["Si", 0.125, 0.375, 0.1918], ["Si", 0.375, 0.125, 0.1918], ["Si", 0.125, 0.875, 0.1918], ["Si", 0.375, 0.625, 0.1918], ["Si", 0.625, 0.375, 0.1918], ["Si", 0.875, 0.125, 0.1918], ["Si", 0.625, 0.875, 0.1918], ["Si", 0.875, 0.625, 0.1918], ["Si", 0.0, 0.25, 0.1535], ["Si", 0.25, 0.0, 0.1535], ["Si", 0.0, 0.75, 0.1535], ["Si", 0.25, 0.5, 0.1535], ["Si", 0.5, 0.25, 0.1535], ["Si", 0.75, 0.0, 0.1535], ["Si", 0.5, 0.75, 0.1535], ["Si", 0.75, 0.5, 0.1535], ["Si", 0.125, 0.125, 0.1151], ["Si", 0.375, 0.375, 0.1151], ["Si", 0.125, 0.625, 0.1151], ["Si", 0.375, 0.875, 0.1151], ["Si", 0.625, 0.125, 0.1151], ["Si", 0.875, 0.375, 0.1151], ["Si", 0.625, 0.625, 0.1151], ["Si", 0.875, 0.875, 0.1151], ["Si", 0.0035, 0.9965, 0.0744], ["Si", 0.2515, 0.2492, 0.0781], ["Si", 0.9973, 0.5025, 0.0783], ["Si", 0.2474, 0.7534, 0.0759], ["Si", 0.504, 0.9959, 0.0782], ["Si", 0.7531, 0.2477, 0.0751], ["Si", 0.5018, 0.5011, 0.0755], ["Si", 0.7533, 0.7468, 0.0752], ["Si", 0.1283, 0.3815, 0.0429], ["Si", 0.376, 0.1203, 0.0421], ["Si", 0.1324, 0.8801, 0.0329], ["Si", 0.3751, 0.6291, 0.0387], ["Si", 0.6292, 0.3773, 0.036], ["Si", 0.8817, 0.1224, 0.0351], ["Si", 0.6224, 0.8702, 0.038], ["Si", 0.8812, 0.6203, 0.0355], ["Si", 0.0009, 0.2746, 0.0025], ["Si", 0.2901, 0.9871, 0.9968], ["Si", 0.0333, 0.724, 0.9973], ["Si", 0.2347, 0.5139, 0.0025], ["Si", 0.5141, 0.2253, 0.0039], ["Si", 0.7249, 0.0178, 1.0], ["Si", 0.4733, 0.7705, 0.9977], ["Si", 0.783, 0.4662, 0.9956], ["Sr", 0.125, 0.9117, 0.561], ["O", 0.566, 0.0768, 0.5496], ["O", 0.8139, 0.0916, 0.5007], ["Sr", 0.1351, 0.8071, 0.723], ["O", 0.3948, 0.3712, 0.7904], ["O", 0.5807, 0.8469, 0.4955], ["O", 0.3192, 0.6048, 0.7885], ["O", 0.2793, 0.7915, 0.4246], ["O", 0.6225, 0.316, 0.8257], ["Sr", 0.0442, 0.381, 0.4966], ["O", 0.903, 0.9798, 0.8739], ["O", 0.599, 0.4125, 0.6722], ["Sr", 0.2119, 0.0198, 0.8877], ["Sr", 0.7074, 0.8945, 0.8549], ["Sr", 0.3787, 0.8831, 0.807], ["Sr", 0.5456, 0.2588, 0.7491], ["O", 0.8867, 0.3595, 0.9867], ["N", 0.5895, 0.6731, 0.5744], ["N", 0.8159, 0.8316, 0.7925], ["Sr", 0.2908, 0.7388, 0.634], ["Sr", 0.2397, 0.1231, 0.7497], ["Ta", 0.7462, 0.2147, 0.843], ["Sr", 0.4474, 0.8837, 0.549], ["O", 0.4269, 0.541, 0.8873], ["O", 0.0948, 0.5088, 0.8677], ["O", 0.3499, 0.5634, 0.7114], ["Ta", 0.9564, 0.0291, 0.4804], ["O", 0.175, 0.1342, 0.8227], ["O", 0.8077, 0.2731, 0.6046], ["O", 0.8062, 0.1197, 0.8038], ["O", 0.4612, 0.3889, 0.5891], ["O", 0.9231, 0.5259, 0.6352], ["O", 0.2171, 0.5323, 0.6379], ["Sr", 0.7478, 0.737, 0.957], ["O", 0.6512, 0.1248, 0.7053], ["O", 0.1164, 0.6319, 0.3971], ["O", 0.3311, 0.3136, 0.7206], ["Ta", 0.3015, 0.4643, 0.7539], ["O", 0.2642, 0.4439, 0.4919], ["Sr", 0.9802, 0.7165, 0.4554], ["O", 0.5176, 0.4882, 0.4824], ["N", 0.2782, 0.4362, 0.9636], ["O", 0.0814, 0.2451, 0.9642], ["N", 0.3925, 0.8876, 0.9797], ["N", 0.9582, 0.9682, 0.429], ["O", 0.0872, 0.8139, 0.6273], ["O", 0.6773, 0.1188, 0.8815], ["Sr", 0.6056, 0.077, 0.4828], ["O", 0.7383, 0.5106, 0.9546], ["Sr", 0.7514, 0.7471, 0.5263], ["Sr", 0.5106, 0.4826, 0.9422], ["Sr", 0.7402, 0.4811, 0.4536], ["O", 0.6171, 0.8309, 0.7327], ["Ta", 0.9831, 0.2672, 0.6018], ["O", 0.9836, 0.88, 0.5063], ["O", 0.6124, 0.6101, 0.3928], ["O", 0.2731, 0.7282, 0.5663], ["Sr", 0.3994, 0.2063, 0.554], ["O", 0.2794, 0.2765, 0.4261], ["O", 0.1692, 0.8624, 0.7842], ["N", 0.0078, 0.1062, 0.5868], ["Sr", 0.0769, 0.5829, 0.5905], ["Sr", 0.1167, 0.6578, 0.8135], ["O", 0.1341, 0.4388, 0.7613], ["O", 0.6217, 0.1272, 0.9907], ["Sr", 0.38, 0.3927, 0.6548], ["O", 0.0543, 0.3734, 0.5643], ["Ta", 0.6315, 0.779, 0.6132], ["Sr", 0.497, 0.5337, 0.8264], ["Sr", 0.0769, 0.3377, 0.8264], ["Sr", 0.6777, 0.4691, 0.6097], ["Sr", 0.4871, 0.9774, 0.6966], ["O", 0.8254, 0.747, 0.8945], ["O", 0.7079, 0.2593, 0.43], ["O", 0.2694, 0.0843, 0.9613], ["O", 0.5692, 0.7564, 0.8173], ["O", 0.1402, 0.6221, 0.9866], ["O", 0.5362, 0.6902, 0.9649], ["Ta", 0.3932, 0.3869, 0.4632], ["Sr", 0.4007, 0.1944, 0.8343], ["O", 0.1306, 0.1201, 0.3949], ["O", 0.875, 0.2975, 0.8675], ["O", 0.9687, 0.6284, 0.7256], ["O", 0.4489, 0.2529, 0.9624], ["O", 0.4334, 0.4576, 0.4123], ["Ta", 0.6791, 0.7483, 0.7759], ["Sr", 0.5701, 0.6005, 0.7029], ["O", 0.4217, 0.9942, 0.8691], ["O", 0.4345, 0.2361, 0.4845], ["O", 0.0739, 0.1502, 0.4838], ["O", 0.0346, 0.2562, 0.6531], ["Sr", 0.0083, 0.9726, 0.8139], ["O", 0.2912, 0.0178, 0.5281], ["Sr", 0.7731, 0.2811, 0.6768], ["O", 0.7674, 0.862, 0.5923], ["Sr", 0.5141, 0.0346, 0.9279], ["O", 0.7706, 0.7274, 0.4286], ["O", 0.4352, 0.0785, 0.774], ["O", 0.9599, 0.4747, 0.4254], ["Sr", 0.9046, 0.7379, 0.6616], ["O", 0.0433, 0.9826, 0.9333], ["O", 0.6883, 0.6782, 0.6518], ["Sr", 0.8862, 0.532, 0.8759], ["Sr", 0.2783, 0.068, 0.4642], ["Ta", 0.2601, 0.2652, 0.9501], ["O", 0.4909, 0.868, 0.63], ["Ta", 0.8737, 0.5234, 0.7566], ["Sr", 0.8894, 0.1325, 0.9242], ["O", 0.7514, 0.9687, 0.9575], ["O", 0.4865, 0.0001, 0.4261], ["O", 0.9259, 0.5121, 0.8068], ["O", 0.8733, 0.3753, 0.7314], ["Sr", 0.7929, 0.9997, 0.7393], ["Sr", 0.2303, 0.606, 0.9075], ["Sr", 0.4055, 0.5529, 0.5486], ["Ta", 0.9777, 0.8511, 0.9045], ["Sr", 0.0671, 0.4545, 0.6835], ["O", 0.9735, 0.7534, 0.9566], ["Sr", 0.0823, 0.024, 0.6556], ["Sr", 0.5004, 0.7728, 0.4417], ["N", 0.1085, 0.8035, 0.8746], ["Sr", 0.7695, 0.0768, 0.5718], ["O", 0.9597, 0.9296, 0.7024], ["O", 0.2625, 0.9727, 0.6968], ["O", 0.2685, 0.2518, 0.8999], ["O", 0.8786, 0.5759, 0.4979], ["N", 0.7042, 0.5763, 0.7605]]}, "definitions": "The barrier for holes is the channel's valence edge less the insulator's, and that for electrons is the insulator's conduction edge less the channel's. By our own rule, the glass's valence edge passes over one filled level for every 20 anions, which in oxides usually puts it 0.2 to 0.7 eV under the highest, and with nitrogen can put it further. Its conduction edge passes over up to as many empty levels that are spread over fewer than ten atoms.", "run_times": ["r²SCAN and HSE06 on the channel's crystal in our DFT code (8 atoms): 26 s on 16 vCPUs (Intel Xeon).", "melt, quench and vibrations of the glass with PET-MAD, 6 runs (101 atoms): 1,513 to 2,271 s each on 4 vCPUs (AMD EPYC).", "r²SCAN relaxation of the glass in our DFT code, 6 runs (101 atoms): 267 to 800 s each on 16 vCPUs (AMD EPYC, Intel Xeon).", "levels of the glass in our DFT code, once with HSE06 and twice with dielectric-dependent PBE0, 6 runs (101 atoms): 280 to 465 s each on 16 vCPUs (AMD EPYC, Intel Xeon).", "melt and quench of the insulator on the channel with PET-MAD, 10 runs (215 atoms): 377 to 1,113 s each on 16 vCPUs (AMD EPYC, Intel Xeon).", "r²SCAN relaxation of the stack in our DFT code, 10 runs (215 atoms): 126 to 241 s each on 16 vCPUs (AMD EPYC, Intel Xeon)."]}